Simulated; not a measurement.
{"subject": "A step of wet etching: the Si–N bond of SiF₃–NHSiH₃, attacked in water by NH₂OH, by its O, with 3 further water molecules", "context": "The cluster is a free molecule that stands for one site of silicon nitride, with no lattice to hold it. The etchant is met in hydroxylamine strippers. Clusters and etchants are crossed systematically, so this needn't be a workable etch, and one step's rate isn't a film's etch rate.", "cluster_smiles": "F[Si:1](F)(F)[NH:2][SiH3]", "etchant_smiles": "[OH:3]N", "numbered_atoms": "1 is the centre, 2 leaves it, and 3 or an atom like it attacks. Protons on N, O, S and halogens are free to move, so the names are of the starting forms.", "total_charge": 0, "method": {"search": "A learned potential (OrbMol-v2), with a correction for the solvent that we fitted to DFT, searched at random for the complexes, intermediates and saddles, with protons passing directly or by way of the other molecules. It kept only paths on which the named etchant breaks the named bond, though a water may bind the centre too, and which leave the cluster's other bonds whole. So an attack by another of the molecules, on another bond or on a capping group may be faster. Most of that search ran on a quicker network that we taught to copy the potential, which then refined the lowest. All structures are closed shells, so no path by way of radicals, or of the solid's own electrons and holes, was searched.", "structures_and_vibrations": "B3LYP-D4 in PySCF, in a C-PCM continuum of water with SMD's radii (but at least 2 Å for metals), then converged the lowest candidates, followed each saddle downhill to both its ends by relaxations in short steps, and gave the vibrations, by differences of its forces. Its basis is def2-SVP on H to F, and def2-TZVP on heavier atoms without the main groups' f functions, with diffuse functions on N, chalcogens and halogens. Every structure, vibration and energy here is from DFT or beyond. ", "energies": "Final energies are single points by PySCF, in the def2-TZVPD basis with density fitting, in SMD's continuum of water at 25 °C, with SMD18's radii for Br and I and at least 2 Å for each metal. Elements past Kr have def2's scalar-relativistic core potentials, and there is no other relativity, no spin–orbit coupling and no counterpoise correction. The second continuum is C-PCM, with 1.2 times the van der Waals radii (1.32 Å for H, and at least 2.4 Å for metals) and no surface tensions. The values in a vacuum are on the same structures. There most ions with two or more negative charges don't bind their last electrons, which only the basis holds in. CCSD(T) is a composite estimate of its basis limit in a vacuum, with ωB97M-V's solvation energy added: Hartree–Fock in quadruple zeta, MP2's correlation extrapolated from triple and quadruple zeta (both by PySCF), and Psi4's DLPNO-CCSD(T) less its local MP2 in triple zeta, with its normal cut-offs, but for a tight one on pairs and looser ones on triples. The bases are jun-cc-pV(n+d)Z for H, B to F and Al to Cl, cc-pwCVnZ for the d block, and aug-cc-pwCVnZ less its highest diffuse shell for the heavier p block, with core potentials from Cu on. The d block's outer cores and the heavier p block's d shells are correlated, and other cores are frozen. On 14 small reactions of ours, the local approximation was 0.014 eV (0.6% of their mean size) from canonical CCSD(T) on average, and at most 0.04 eV (3%), and bound every complex a little too weakly.", "charges_and_bond_orders": "Charges, Wiberg's bond orders (both in intrinsic atomic orbitals) and frontier levels are ωB97M-V's in SMD. Atoms are numbered by their lines in that point's own structure, and angles are in degrees.", "free_energies": "A free energy adds to each method's energy the zero-point and thermal terms of a rigid rotor and harmonic oscillator, with Grimme's free-rotor entropy for soft modes, at 1 mol/L. Each state is the lowest arrangement that was found for it, with no symmetry number or entropy of conformers, so values are for one bond. Changes of conformer and of hydrogen bonds, the moves of protons away from an intermediate's centre or within the reactants' and products' complexes, and a metal's uptake of water are all taken to be fast.", "barriers_and_rates": "The barrier is the largest rise in free energy along the path, from the separate reactants, their complex, or any intermediate that is reached before that rise's top. B3LYP-D4, with estimated thermal terms, judges which minima off the path are so reached. But where such a minimum seemed deep enough to raise the barrier, and its way in lay within about 30 kJ/mol of that top, ωB97M-V at 25 °C settles it for all methods. Every method's barrier is along the path that is lowest by ωB97M-V, which needn't be its own lowest. Rates are Eyring's, with no tunnelling or recrossing. The continuum is that of pure water at 25 °C at every temperature, which is a rough stand-in for a hot or concentrated bath, and its own entropy is counted in the energy. Bringing molecules together costs a gas's entropy here, so a barrier from the separate reactants probably grows too fast with temperature, by roughly 15 kJ/mol in 100 K, and these rates give no reliable activation energy."}, "known_errors": "These calculations missed their check against measurements, in every method. On 31 measured rates of molecules in water, ωB97M-V's barriers are 13 kJ/mol (17%) off on average, which is over a hundredfold in rate. It orders 49 of 53 clearly different pairs of molecules' rates rightly, but its differences are about as far off as the measured ones are large. Against 19 etch rates of Si, Ge and their compounds, each taken as one site's barrier, it's 27 kJ/mol (30%) off, and orders only 16 of 21 clear pairs rightly, so it doesn't predict selectivities. Its 22 activation energies are 30 kJ/mol (51%) too low on average. No molecule tested an oxidation, fluoride's attack on Si, or any bond of Si or Ge but Si–O, and nothing tested HfO₂, ZrO₂, a low-k film or any III–V compound but AlN. For Si–N bonds, ωB97M-V's barriers are 38 kJ/mol (40%) too low on average against six etch rates of silicon nitride, and they wrongly make it faster than silica in dilute HF. In our own tests, three new searches in place of the one, with an earlier and less thorough way of following them up, moved 102 barriers by 4 kJ/mol (6%) on average, 13 of them by over 10, and by at most 26. Converging and vibrating the structures again in a triple-zeta basis on every atom moved 21 smaller cases' barriers by 1.2 kJ/mol (1.4%) on average, and by at most 4. The forces leave out the grid's response. Adding it, on a finer grid, moved 34 structures' free energies by 0.3 kJ/mol on average (0.4% of a typical barrier), and by at most 3.", "separate_reactants": {"about": "The zero of every level is the cluster alone at 1 mol/L, and the etchant together with its waters at 1 mol/L, each in the continuum.", "cluster": {"centre": "Si2", "centre's_charge": 2.09, "centre's_neighbours": [{"atoms": "Si2–N5", "group": "NH(Si), which leaves", "length_ang": 1.665, "bond_order": 0.86, "charge": -1.22, "hydrogen_bonds_accepted": 0}, {"atoms": "Si2–F1", "group": "F", "length_ang": 1.595, "bond_order": 0.65, "charge": -0.57, "hydrogen_bonds_accepted": 0, "angle_from_the_leaving_atom": 115}, {"atoms": "Si2–F3", "group": "F", "length_ang": 1.59, "bond_order": 0.65, "charge": -0.57, "hydrogen_bonds_accepted": 0, "angle_from_the_leaving_atom": 111}, {"atoms": "Si2–F4", "group": "F", "length_ang": 1.592, "bond_order": 0.65, "charge": -0.57, "hydrogen_bonds_accepted": 0, "angle_from_the_leaving_atom": 113}], "highest_filled_eV": -10.574, "lowest_empty_eV": 0.729, "imaginary_modes_counted_as_real_per_cm": ["52i"]}, "etchant_with_its_waters": {"molecules": "H₃NO + 3 H₂O", "highest_filled_eV": -10.059}}, "mechanism": "associative: the centre takes a new group, and the bond breaks afterwards", "lowest_path_found": [{"point": "the reactants' complex", "molecules": "Si₂H₄NF₃ + H₃NO + 3 H₂O", "free_energy_at_25_C_kJ_per_mol": {"ωB97M-V": 25.2, "PBE0-D3(BJ)": 24.3, "r²SCAN-D4": 22.8, "LC-ωPBE-D3(BJ)": 27.0, "CCSD(T)": 28.2, "ωB97M-V in C-PCM": 29.1}, "energy_without_thermal_terms_by_ωB97M-V_kJ_per_mol": -28.4, "centre": "Si2", "centre's_charge": 2.07, "centre's_neighbours": [{"atoms": "Si2–N5", "group": "NH(Si), which leaves", "length_ang": 1.661, "bond_order": 0.87, "charge": -1.23, "hydrogen_bonds_accepted": 0}, {"atoms": "Si2–F1", "group": "F", "length_ang": 1.592, "bond_order": 0.65, "charge": -0.57, "hydrogen_bonds_accepted": 0, "angle_from_the_leaving_atom": 113}, {"atoms": "Si2–F3", "group": "F", "length_ang": 1.595, "bond_order": 0.65, "charge": -0.57, "hydrogen_bonds_accepted": 0, "angle_from_the_leaving_atom": 111}, {"atoms": "Si2–F4", "group": "F", "length_ang": 1.598, "bond_order": 0.64, "charge": -0.57, "hydrogen_bonds_accepted": 0, "angle_from_the_leaving_atom": 116}]}, {"point": "held point 1", "what": "No lower saddle was found for this part, in which Si2–O7 forms. In its place this is the structure relaxed with Si2–O7 held apart, from which DFT falls to the bonded side when it's let go.", "force_left_on_that_bond_eV_per_ang": 0.05, "free_energy_at_25_C_kJ_per_mol": {"ωB97M-V": 25.5, "PBE0-D3(BJ)": 26.0, "r²SCAN-D4": 23.2, "LC-ωPBE-D3(BJ)": 25.8, "CCSD(T)": 29.2, "ωB97M-V in C-PCM": 37.0}, "energy_without_thermal_terms_by_ωB97M-V_kJ_per_mol": -29.5, "centre": "Si2", "centre's_charge": 2.07, "centre's_neighbours": [{"atoms": "Si2–N5", "group": "NH(Si), which leaves", "length_ang": 1.666, "bond_order": 0.86, "charge": -1.21, "hydrogen_bonds_accepted": 0}, {"atoms": "Si2–F1", "group": "F", "length_ang": 1.593, "bond_order": 0.65, "charge": -0.57, "hydrogen_bonds_accepted": 0, "angle_from_the_leaving_atom": 111}, {"atoms": "Si2–F3", "group": "F", "length_ang": 1.596, "bond_order": 0.65, "charge": -0.57, "hydrogen_bonds_accepted": 0, "angle_from_the_leaving_atom": 116}, {"atoms": "Si2–F4", "group": "F", "length_ang": 1.591, "bond_order": 0.66, "charge": -0.57, "hydrogen_bonds_accepted": 0, "angle_from_the_leaving_atom": 113}, {"atoms": "Si2–O7", "group": "OH(N)", "length_ang": 3.368, "bond_order": 0, "charge": -0.55, "hydrogen_bonds_accepted": 0, "angle_from_the_leaving_atom": 76}]}, {"point": "intermediate 1", "what": "an adduct", "molecules": "Si₂H₇N₂OF₃ + 3 H₂O", "free_energy_at_25_C_kJ_per_mol": {"ωB97M-V": 16.9, "PBE0-D3(BJ)": 19.4, "r²SCAN-D4": 11.3, "LC-ωPBE-D3(BJ)": 17.7, "CCSD(T)": 23.3, "ωB97M-V in C-PCM": 25.4}, "energy_without_thermal_terms_by_ωB97M-V_kJ_per_mol": -42.1, "centre": "Si2", "centre's_charge": 1.98, "centre's_neighbours": [{"atoms": "Si2–N5", "group": "NH(Si), which leaves", "length_ang": 1.697, "bond_order": 0.81, "charge": -1.2, "hydrogen_bonds_accepted": 0}, {"atoms": "Si2–F1", "group": "F", "length_ang": 1.664, "bond_order": 0.54, "charge": -0.61, "hydrogen_bonds_accepted": 0, "angle_from_the_leaving_atom": 95}, {"atoms": "Si2–F3", "group": "F", "length_ang": 1.628, "bond_order": 0.6, "charge": -0.59, "hydrogen_bonds_accepted": 0, "angle_from_the_leaving_atom": 124}, {"atoms": "Si2–F4", "group": "F", "length_ang": 1.623, "bond_order": 0.6, "charge": -0.59, "hydrogen_bonds_accepted": 0, "angle_from_the_leaving_atom": 124}, {"atoms": "Si2–O7", "group": "OH(N)", "length_ang": 1.954, "bond_order": 0.37, "charge": -0.47, "hydrogen_bonds_accepted": 0, "angle_from_the_leaving_atom": 87}], "imaginary_modes_counted_as_real_per_cm": ["20i"]}, {"point": "saddle 1", "what": "Between the two ends of its descents, H16 moves from O7 to O10.", "unstable_mode_per_cm": "176i", "that_mode_mostly_changes": ["O7–H16", "O10–H16"], "free_energy_at_25_C_kJ_per_mol": {"ωB97M-V": 26.8, "PBE0-D3(BJ)": 24.1, "r²SCAN-D4": 15.7, "LC-ωPBE-D3(BJ)": 22.7, "CCSD(T)": 39.2, "ωB97M-V in C-PCM": 38.7}, "energy_without_thermal_terms_by_ωB97M-V_kJ_per_mol": -30.9, "centre": "Si2", "centre's_charge": 1.97, "centre's_neighbours": [{"atoms": "Si2–N5", "group": "NH(Si), which leaves", "length_ang": 1.71, "bond_order": 0.79, "charge": -1.2, "hydrogen_bonds_accepted": 0}, {"atoms": "Si2–F1", "group": "F", "length_ang": 1.636, "bond_order": 0.58, "charge": -0.6, "hydrogen_bonds_accepted": 0, "angle_from_the_leaving_atom": 121}, {"atoms": "Si2–F3", "group": "F", "length_ang": 1.681, "bond_order": 0.54, "charge": -0.64, "hydrogen_bonds_accepted": 0, "angle_from_the_leaving_atom": 94}, {"atoms": "Si2–F4", "group": "F", "length_ang": 1.637, "bond_order": 0.59, "charge": -0.6, "hydrogen_bonds_accepted": 0, "angle_from_the_leaving_atom": 124}, {"atoms": "Si2–O7", "group": "O(N)", "length_ang": 1.858, "bond_order": 0.43, "charge": -0.54, "hydrogen_bonds_accepted": 1, "angle_from_the_leaving_atom": 90}], "other_changing_bonds": [{"atoms": "O7–H16", "length_ang": 1.273, "bond_order": 0.35}, {"atoms": "O10–H16", "length_ang": 1.145, "bond_order": 0.48}]}, {"point": "intermediate 2", "what": "an adduct", "molecules": "Si₂H₇N₂OF₃ + 3 H₂O", "free_energy_at_25_C_kJ_per_mol": {"ωB97M-V": -18.6, "PBE0-D3(BJ)": -15.9, "r²SCAN-D4": -23.1, "LC-ωPBE-D3(BJ)": -21.3, "CCSD(T)": -10.2, "ωB97M-V in C-PCM": -10.3}, "energy_without_thermal_terms_by_ωB97M-V_kJ_per_mol": -85.2, "centre": "Si2", "centre's_charge": 1.95, "centre's_neighbours": [{"atoms": "Si2–N5", "group": "NH(Si), which leaves", "length_ang": 1.71, "bond_order": 0.78, "charge": -1.2, "hydrogen_bonds_accepted": 0}, {"atoms": "Si2–F1", "group": "F", "length_ang": 1.637, "bond_order": 0.6, "charge": -0.6, "hydrogen_bonds_accepted": 0, "angle_from_the_leaving_atom": 122}, {"atoms": "Si2–F3", "group": "F", "length_ang": 1.706, "bond_order": 0.49, "charge": -0.63, "hydrogen_bonds_accepted": 0, "angle_from_the_leaving_atom": 92}, {"atoms": "Si2–F4", "group": "F", "length_ang": 1.706, "bond_order": 0.48, "charge": -0.61, "hydrogen_bonds_accepted": 1, "angle_from_the_leaving_atom": 93}, {"atoms": "Si2–O7", "group": "O(N)", "length_ang": 1.732, "bond_order": 0.6, "charge": -0.61, "hydrogen_bonds_accepted": 0, "angle_from_the_leaving_atom": 124}]}, {"point": "saddle 2", "what": "Between the two ends of its descents, Si2–O9 forms.", "unstable_mode_per_cm": "92i", "that_mode_mostly_changes": ["Si2–O9"], "free_energy_at_25_C_kJ_per_mol": {"ωB97M-V": 15.7, "PBE0-D3(BJ)": 26.3, "r²SCAN-D4": 15.7, "LC-ωPBE-D3(BJ)": 18.2, "CCSD(T)": 27.0, "ωB97M-V in C-PCM": 22.5}, "energy_without_thermal_terms_by_ωB97M-V_kJ_per_mol": -50.6, "centre": "Si2", "centre's_charge": 1.92, "centre's_neighbours": [{"atoms": "Si2–N5", "group": "NH(Si), which leaves", "length_ang": 1.748, "bond_order": 0.72, "charge": -1.19, "hydrogen_bonds_accepted": 0}, {"atoms": "Si2–F1", "group": "F", "length_ang": 1.66, "bond_order": 0.55, "charge": -0.62, "hydrogen_bonds_accepted": 0, "angle_from_the_leaving_atom": 104}, {"atoms": "Si2–F3", "group": "F", "length_ang": 1.694, "bond_order": 0.51, "charge": -0.63, "hydrogen_bonds_accepted": 0, "angle_from_the_leaving_atom": 92}, {"atoms": "Si2–F4", "group": "F", "length_ang": 1.683, "bond_order": 0.5, "charge": -0.62, "hydrogen_bonds_accepted": 0, "angle_from_the_leaving_atom": 91}, {"atoms": "Si2–O7", "group": "O(N)", "length_ang": 1.786, "bond_order": 0.55, "charge": -0.61, "hydrogen_bonds_accepted": 0, "angle_from_the_leaving_atom": 160}, {"atoms": "Si2–O9", "group": "OH₂", "length_ang": 2.437, "bond_order": 0.16, "charge": -0.76, "hydrogen_bonds_accepted": 0, "angle_from_the_leaving_atom": 83}]}, {"point": "intermediate 3", "what": "an adduct", "molecules": "Si₂H₉N₂O₂F₃ + 2 H₂O", "free_energy_at_25_C_kJ_per_mol": {"ωB97M-V": 4.6, "PBE0-D3(BJ)": 14.6, "r²SCAN-D4": 3.0, "LC-ωPBE-D3(BJ)": 4.2, "CCSD(T)": 17.0, "ωB97M-V in C-PCM": 12.5}, "energy_without_thermal_terms_by_ωB97M-V_kJ_per_mol": -67.5, "centre": "Si2", "centre's_charge": 1.9, "centre's_neighbours": [{"atoms": "Si2–N5", "group": "NH(Si), which leaves", "length_ang": 1.786, "bond_order": 0.65, "charge": -1.19, "hydrogen_bonds_accepted": 0}, {"atoms": "Si2–F1", "group": "F", "length_ang": 1.696, "bond_order": 0.52, "charge": -0.64, "hydrogen_bonds_accepted": 0, "angle_from_the_leaving_atom": 99}, {"atoms": "Si2–F3", "group": "F", "length_ang": 1.692, "bond_order": 0.5, "charge": -0.64, "hydrogen_bonds_accepted": 0, "angle_from_the_leaving_atom": 94}, {"atoms": "Si2–F4", "group": "F", "length_ang": 1.703, "bond_order": 0.5, "charge": -0.65, "hydrogen_bonds_accepted": 0, "angle_from_the_leaving_atom": 93}, {"atoms": "Si2–O7", "group": "O(N)", "length_ang": 1.83, "bond_order": 0.47, "charge": -0.64, "hydrogen_bonds_accepted": 0, "angle_from_the_leaving_atom": 94}, {"atoms": "Si2–O9", "group": "OH₂", "length_ang": 1.949, "bond_order": 0.38, "charge": -0.69, "hydrogen_bonds_accepted": 0, "angle_from_the_leaving_atom": 176}]}, {"point": "saddle 3", "what": "Between the two ends of its descents, H17 moves from N8 to N5.", "unstable_mode_per_cm": "1032i", "that_mode_mostly_changes": ["N5–H17", "N8–H17"], "free_energy_at_25_C_kJ_per_mol": {"ωB97M-V": 14.4, "PBE0-D3(BJ)": 12.5, "r²SCAN-D4": -1.1, "LC-ωPBE-D3(BJ)": 6.7, "CCSD(T)": 27.8, "ωB97M-V in C-PCM": 21.9}, "energy_without_thermal_terms_by_ωB97M-V_kJ_per_mol": -51.5, "centre": "Si2", "centre's_charge": 1.91, "centre's_neighbours": [{"atoms": "Si2–N5", "group": "NH(Si), which leaves", "length_ang": 1.861, "bond_order": 0.55, "charge": -1.09, "hydrogen_bonds_accepted": 1}, {"atoms": "Si2–F1", "group": "F", "length_ang": 1.678, "bond_order": 0.53, "charge": -0.63, "hydrogen_bonds_accepted": 0, "angle_from_the_leaving_atom": 174}, {"atoms": "Si2–F3", "group": "F", "length_ang": 1.687, "bond_order": 0.52, "charge": -0.64, "hydrogen_bonds_accepted": 0, "angle_from_the_leaving_atom": 93}, {"atoms": "Si2–F4", "group": "F", "length_ang": 1.686, "bond_order": 0.52, "charge": -0.62, "hydrogen_bonds_accepted": 0, "angle_from_the_leaving_atom": 91}, {"atoms": "Si2–O7", "group": "O(N)", "length_ang": 1.819, "bond_order": 0.5, "charge": -0.61, "hydrogen_bonds_accepted": 1, "angle_from_the_leaving_atom": 89}, {"atoms": "Si2–O9", "group": "OH₂", "length_ang": 1.925, "bond_order": 0.38, "charge": -0.7, "hydrogen_bonds_accepted": 0, "angle_from_the_leaving_atom": 87}], "other_changing_bonds": [{"atoms": "N5–H17", "length_ang": 1.35, "bond_order": 0.37}, {"atoms": "N8–H17", "length_ang": 1.24, "bond_order": 0.48}]}, {"point": "intermediate 4", "what": "an adduct", "molecules": "Si₂H₉N₂O₂F₃ + 2 H₂O", "free_energy_at_25_C_kJ_per_mol": {"ωB97M-V": -17.9, "PBE0-D3(BJ)": -10.9, "r²SCAN-D4": -23.4, "LC-ωPBE-D3(BJ)": -20.6, "CCSD(T)": -6.1, "ωB97M-V in C-PCM": -10.0}, "energy_without_thermal_terms_by_ωB97M-V_kJ_per_mol": -93.2, "centre": "Si2", "centre's_charge": 1.93, "centre's_neighbours": [{"atoms": "Si2–N5", "group": "NH₂(Si), which leaves", "length_ang": 1.961, "bond_order": 0.43, "charge": -0.94, "hydrogen_bonds_accepted": 0}, {"atoms": "Si2–F1", "group": "F", "length_ang": 1.703, "bond_order": 0.51, "charge": -0.6, "hydrogen_bonds_accepted": 1, "angle_from_the_leaving_atom": 178}, {"atoms": "Si2–F3", "group": "F", "length_ang": 1.68, "bond_order": 0.53, "charge": -0.64, "hydrogen_bonds_accepted": 0, "angle_from_the_leaving_atom": 88}, {"atoms": "Si2–F4", "group": "F", "length_ang": 1.673, "bond_order": 0.53, "charge": -0.63, "hydrogen_bonds_accepted": 0, "angle_from_the_leaving_atom": 88}, {"atoms": "Si2–O7", "group": "O(N)", "length_ang": 1.765, "bond_order": 0.54, "charge": -0.66, "hydrogen_bonds_accepted": 0, "angle_from_the_leaving_atom": 89}, {"atoms": "Si2–O10", "group": "OH₂", "length_ang": 1.843, "bond_order": 0.44, "charge": -0.74, "hydrogen_bonds_accepted": 0, "angle_from_the_leaving_atom": 87}]}, {"point": "saddle 4", "what": "Between the two ends of its descents, H20 moves from O9 to N8.", "unstable_mode_per_cm": "827i", "that_mode_mostly_changes": ["N8–H20", "O9–H20"], "free_energy_at_25_C_kJ_per_mol": {"ωB97M-V": -18.6, "PBE0-D3(BJ)": -15.9, "r²SCAN-D4": -29.6, "LC-ωPBE-D3(BJ)": -25.1, "CCSD(T)": -5.6, "ωB97M-V in C-PCM": -10.8}, "energy_without_thermal_terms_by_ωB97M-V_kJ_per_mol": -87.9, "note": "By ωB97M-V, with the thermal terms, it lies under a neighbouring minimum, and so is no barrier from that side.", "centre": "Si2", "centre's_charge": 1.93, "centre's_neighbours": [{"atoms": "Si2–N5", "group": "NH₂(Si), which leaves", "length_ang": 1.968, "bond_order": 0.42, "charge": -0.94, "hydrogen_bonds_accepted": 0}, {"atoms": "Si2–F1", "group": "F", "length_ang": 1.676, "bond_order": 0.53, "charge": -0.63, "hydrogen_bonds_accepted": 0, "angle_from_the_leaving_atom": 87}, {"atoms": "Si2–F3", "group": "F", "length_ang": 1.702, "bond_order": 0.5, "charge": -0.61, "hydrogen_bonds_accepted": 1, "angle_from_the_leaving_atom": 87}, {"atoms": "Si2–F4", "group": "F", "length_ang": 1.683, "bond_order": 0.54, "charge": -0.64, "hydrogen_bonds_accepted": 0, "angle_from_the_leaving_atom": 178}, {"atoms": "Si2–O7", "group": "O(N)", "length_ang": 1.795, "bond_order": 0.52, "charge": -0.65, "hydrogen_bonds_accepted": 0, "angle_from_the_leaving_atom": 89}, {"atoms": "Si2–O9", "group": "OH₂", "length_ang": 1.806, "bond_order": 0.48, "charge": -0.8, "hydrogen_bonds_accepted": 0, "angle_from_the_leaving_atom": 88}], "other_changing_bonds": [{"atoms": "N8–H20", "length_ang": 1.345, "bond_order": 0.38}, {"atoms": "O9–H20", "length_ang": 1.159, "bond_order": 0.47}]}, {"point": "intermediate 5", "what": "an adduct", "molecules": "Si₂H₉N₂O₂F₃ + 2 H₂O", "free_energy_at_25_C_kJ_per_mol": {"ωB97M-V": -43.3, "PBE0-D3(BJ)": -35.2, "r²SCAN-D4": -46.4, "LC-ωPBE-D3(BJ)": -46.8, "CCSD(T)": -30.7, "ωB97M-V in C-PCM": -36.1}, "energy_without_thermal_terms_by_ωB97M-V_kJ_per_mol": -121.7, "centre": "Si2", "centre's_charge": 1.92, "centre's_neighbours": [{"atoms": "Si2–N5", "group": "NH₂(Si), which leaves", "length_ang": 1.985, "bond_order": 0.42, "charge": -0.93, "hydrogen_bonds_accepted": 0}, {"atoms": "Si2–F1", "group": "F", "length_ang": 1.689, "bond_order": 0.52, "charge": -0.64, "hydrogen_bonds_accepted": 0, "angle_from_the_leaving_atom": 87}, {"atoms": "Si2–F3", "group": "F", "length_ang": 1.689, "bond_order": 0.5, "charge": -0.65, "hydrogen_bonds_accepted": 0, "angle_from_the_leaving_atom": 86}, {"atoms": "Si2–F4", "group": "F", "length_ang": 1.717, "bond_order": 0.48, "charge": -0.65, "hydrogen_bonds_accepted": 0, "angle_from_the_leaving_atom": 86}, {"atoms": "Si2–O7", "group": "O(N)", "length_ang": 1.82, "bond_order": 0.47, "charge": -0.62, "hydrogen_bonds_accepted": 0, "angle_from_the_leaving_atom": 87}, {"atoms": "Si2–O9", "group": "OH", "length_ang": 1.727, "bond_order": 0.61, "charge": -0.89, "hydrogen_bonds_accepted": 1, "angle_from_the_leaving_atom": 178}]}, {"point": "saddle 5", "what": "Between the two ends of its descents, Si2–N5 breaks.", "unstable_mode_per_cm": "46i", "that_mode_mostly_changes": ["Si2–N5"], "free_energy_at_25_C_kJ_per_mol": {"ωB97M-V": -21.7, "PBE0-D3(BJ)": -14.0, "r²SCAN-D4": -25.0, "LC-ωPBE-D3(BJ)": -22.0, "CCSD(T)": -13.4, "ωB97M-V in C-PCM": -12.3}, "energy_without_thermal_terms_by_ωB97M-V_kJ_per_mol": -86.1, "centre": "Si2", "centre's_charge": 2.0, "centre's_neighbours": [{"atoms": "Si2–N5", "group": "NH₂(Si), which leaves", "length_ang": 3.357, "bond_order": 0, "charge": -1.03, "hydrogen_bonds_accepted": 0}, {"atoms": "Si2–F1", "group": "F", "length_ang": 1.637, "bond_order": 0.58, "charge": -0.6, "hydrogen_bonds_accepted": 0, "angle_from_the_leaving_atom": 66}, {"atoms": "Si2–F3", "group": "F", "length_ang": 1.678, "bond_order": 0.55, "charge": -0.63, "hydrogen_bonds_accepted": 0, "angle_from_the_leaving_atom": 89}, {"atoms": "Si2–F4", "group": "F", "length_ang": 1.633, "bond_order": 0.59, "charge": -0.61, "hydrogen_bonds_accepted": 0, "angle_from_the_leaving_atom": 173}, {"atoms": "Si2–O7", "group": "O(N)", "length_ang": 1.804, "bond_order": 0.49, "charge": -0.6, "hydrogen_bonds_accepted": 1, "angle_from_the_leaving_atom": 83}, {"atoms": "Si2–O9", "group": "OH", "length_ang": 1.661, "bond_order": 0.71, "charge": -0.91, "hydrogen_bonds_accepted": 0, "angle_from_the_leaving_atom": 74}]}, {"point": "the products' complex", "molecules": "SiH₄NO₂F₃ + SiH₅N + 2 H₂O", "free_energy_at_25_C_kJ_per_mol": {"ωB97M-V": -40.0, "PBE0-D3(BJ)": -37.8, "r²SCAN-D4": -47.4, "LC-ωPBE-D3(BJ)": -42.9, "CCSD(T)": -33.7, "ωB97M-V in C-PCM": -31.2}, "energy_without_thermal_terms_by_ωB97M-V_kJ_per_mol": -104.9, "centre": "Si2", "centre's_charge": 2.0, "centre's_neighbours": [{"atoms": "Si2–N5", "group": "NH₂(Si), which leaves", "length_ang": 3.806, "bond_order": 0, "charge": -1.0, "hydrogen_bonds_accepted": 1}, {"atoms": "Si2–F1", "group": "F", "length_ang": 1.686, "bond_order": 0.52, "charge": -0.64, "hydrogen_bonds_accepted": 0}, {"atoms": "Si2–F3", "group": "F", "length_ang": 1.686, "bond_order": 0.51, "charge": -0.64, "hydrogen_bonds_accepted": 0}, {"atoms": "Si2–F4", "group": "F", "length_ang": 1.636, "bond_order": 0.6, "charge": -0.6, "hydrogen_bonds_accepted": 0}, {"atoms": "Si2–O7", "group": "O(N)", "length_ang": 1.728, "bond_order": 0.59, "charge": -0.6, "hydrogen_bonds_accepted": 1}, {"atoms": "Si2–O11", "group": "OH", "length_ang": 1.656, "bond_order": 0.73, "charge": -0.92, "hydrogen_bonds_accepted": 0}]}], "barrier": {"at_25_C_kJ_per_mol": {"ωB97M-V": 34.3, "PBE0-D3(BJ)": 42.2, "r²SCAN-D4": 38.8, "LC-ωPBE-D3(BJ)": 39.5, "CCSD(T)": 39.2, "ωB97M-V in C-PCM": 38.7}, "range_over_the_methods_kJ_per_mol": 7.9, "that_range_as_percent_of_ωB97M-V's_barrier": 23, "by_ωB97M-V_it_runs": "from intermediate 2 to saddle 2", "its_parts_by_ωB97M-V_kJ_per_mol": {"energy_in_a_vacuum": 67.8, "the_continuum": -33.2, "zero_point_energy": -1.6, "thermal_enthalpy": -0.8, "minus_T_times_entropy": 2.2}, "the_same_rise_by_the_structures'_B3LYP-D4_kJ_per_mol": 40.8}, "rates": [{"celsius": 25, "barrier_by_ωB97M-V_kJ_per_mol": 34.3, "log10_of_the_rate_per_second_with_1_mol_per_L_of_etchant": {"ωB97M-V": 6.8, "PBE0-D3(BJ)": 5.4, "r²SCAN-D4": 6.0, "LC-ωPBE-D3(BJ)": 5.9, "CCSD(T)": 5.9, "ωB97M-V in C-PCM": 6.0}}, {"celsius": 80, "barrier_by_ωB97M-V_kJ_per_mol": 38.0, "log10_of_the_rate_per_second_with_1_mol_per_L_of_etchant": {"ωB97M-V": 7.2, "PBE0-D3(BJ)": 6.6, "r²SCAN-D4": 7.1, "LC-ωPBE-D3(BJ)": 7.0, "CCSD(T)": 5.4, "ωB97M-V in C-PCM": 5.5}}], "another_path": {"mechanism": "associative: the centre takes a new group, and the bond breaks afterwards", "points": ["the reactants' complex", "held point 1", "intermediate 1", "saddle 1", "intermediate 2", {"point": "saddle 6", "what": "Between the two ends of its descents, H19 moves from O9 to N5.", "unstable_mode_per_cm": "980i", "that_mode_mostly_changes": ["N5–H19", "O9–H19"], "free_energy_at_25_C_kJ_per_mol": {"ωB97M-V": 27.9, "PBE0-D3(BJ)": 23.1, "r²SCAN-D4": 10.8, "LC-ωPBE-D3(BJ)": 23.8, "CCSD(T)": 39.3, "ωB97M-V in C-PCM": 37.3}, "energy_without_thermal_terms_by_ωB97M-V_kJ_per_mol": -35.2, "centre": "Si2", "centre's_charge": 1.97, "centre's_neighbours": [{"atoms": "Si2–N5", "group": "NH(Si), which leaves", "length_ang": 1.797, "bond_order": 0.61, "charge": -1.08, "hydrogen_bonds_accepted": 1}, {"atoms": "Si2–F1", "group": "F", "length_ang": 1.683, "bond_order": 0.53, "charge": -0.64, "hydrogen_bonds_accepted": 0, "angle_from_the_leaving_atom": 91}, {"atoms": "Si2–F3", "group": "F", "length_ang": 1.635, "bond_order": 0.61, "charge": -0.59, "hydrogen_bonds_accepted": 0, "angle_from_the_leaving_atom": 119}, {"atoms": "Si2–F4", "group": "F", "length_ang": 1.693, "bond_order": 0.49, "charge": -0.63, "hydrogen_bonds_accepted": 0, "angle_from_the_leaving_atom": 89}, {"atoms": "Si2–O7", "group": "O(N)", "length_ang": 1.69, "bond_order": 0.67, "charge": -0.63, "hydrogen_bonds_accepted": 1, "angle_from_the_leaving_atom": 120}], "other_changing_bonds": [{"atoms": "N5–H19", "length_ang": 1.31, "bond_order": 0.41}, {"atoms": "O9–H19", "length_ang": 1.217, "bond_order": 0.42}]}, {"point": "intermediate 6", "what": "an adduct", "molecules": "Si₂H₇N₂OF₃ + 3 H₂O", "free_energy_at_25_C_kJ_per_mol": {"ωB97M-V": -2.2, "PBE0-D3(BJ)": 0.7, "r²SCAN-D4": -6.7, "LC-ωPBE-D3(BJ)": -3.7, "CCSD(T)": 3.7, "ωB97M-V in C-PCM": 2.8}, "energy_without_thermal_terms_by_ωB97M-V_kJ_per_mol": -65.4, "centre": "Si2", "centre's_charge": 2.0, "centre's_neighbours": [{"atoms": "Si2–N5", "group": "NH₂(Si), which leaves", "length_ang": 1.927, "bond_order": 0.46, "charge": -0.96, "hydrogen_bonds_accepted": 0}, {"atoms": "Si2–F1", "group": "F", "length_ang": 1.631, "bond_order": 0.59, "charge": -0.6, "hydrogen_bonds_accepted": 0, "angle_from_the_leaving_atom": 88}, {"atoms": "Si2–F3", "group": "F", "length_ang": 1.627, "bond_order": 0.6, "charge": -0.59, "hydrogen_bonds_accepted": 0, "angle_from_the_leaving_atom": 89}, {"atoms": "Si2–F4", "group": "F", "length_ang": 1.663, "bond_order": 0.57, "charge": -0.62, "hydrogen_bonds_accepted": 0, "angle_from_the_leaving_atom": 179}, {"atoms": "Si2–O7", "group": "O(N)", "length_ang": 1.667, "bond_order": 0.69, "charge": -0.65, "hydrogen_bonds_accepted": 0, "angle_from_the_leaving_atom": 84}]}, {"point": "saddle 7", "what": "Between the two ends of its descents, Si2–O9 forms.", "unstable_mode_per_cm": "75i", "that_mode_mostly_changes": ["Si2–O9"], "free_energy_at_25_C_kJ_per_mol": {"ωB97M-V": 14.8, "PBE0-D3(BJ)": 22.3, "r²SCAN-D4": 13.9, "LC-ωPBE-D3(BJ)": 16.2, "CCSD(T)": 22.6, "ωB97M-V in C-PCM": 19.6}, "energy_without_thermal_terms_by_ωB97M-V_kJ_per_mol": -50.1, "centre": "Si2", "centre's_charge": 1.98, "centre's_neighbours": [{"atoms": "Si2–N5", "group": "NH₂(Si), which leaves", "length_ang": 1.92, "bond_order": 0.46, "charge": -0.94, "hydrogen_bonds_accepted": 0}, {"atoms": "Si2–F1", "group": "F", "length_ang": 1.627, "bond_order": 0.59, "charge": -0.6, "hydrogen_bonds_accepted": 0, "angle_from_the_leaving_atom": 95}, {"atoms": "Si2–F3", "group": "F", "length_ang": 1.642, "bond_order": 0.58, "charge": -0.6, "hydrogen_bonds_accepted": 0, "angle_from_the_leaving_atom": 87}, {"atoms": "Si2–F4", "group": "F", "length_ang": 1.659, "bond_order": 0.57, "charge": -0.61, "hydrogen_bonds_accepted": 0, "angle_from_the_leaving_atom": 167}, {"atoms": "Si2–O7", "group": "O(N)", "length_ang": 1.689, "bond_order": 0.65, "charge": -0.64, "hydrogen_bonds_accepted": 0, "angle_from_the_leaving_atom": 83}, {"atoms": "Si2–O9", "group": "OH₂", "length_ang": 2.836, "bond_order": 0.07, "charge": -0.8, "hydrogen_bonds_accepted": 0, "angle_from_the_leaving_atom": 73}]}, "intermediate 4", "saddle 4", "intermediate 5", "saddle 5", "the products' complex"], "barrier_at_25_C_kJ_per_mol": {"ωB97M-V": 46.4, "PBE0-D3(BJ)": 39.0, "r²SCAN-D4": 37.0, "LC-ωPBE-D3(BJ)": 45.0, "CCSD(T)": 49.6, "ωB97M-V in C-PCM": 47.6}}, "ways_into_side_wells": [{"from": "intermediate 4", "to": "an adduct", "point": "saddle 8", "what": "Between the two ends of its descents, H16 moves from O10 to O7, H20 moves from O11 to O9 and H22 moves from O9 to O10.", "unstable_mode_per_cm": "667i", "that_mode_mostly_changes": ["O10–H22", "O9–H22"], "free_energy_at_25_C_kJ_per_mol": {"ωB97M-V": 5.8, "PBE0-D3(BJ)": 11.6, "r²SCAN-D4": -7.3, "LC-ωPBE-D3(BJ)": 2.2, "CCSD(T)": 24.9, "ωB97M-V in C-PCM": 18.1}, "energy_without_thermal_terms_by_ωB97M-V_kJ_per_mol": -61.6, "centre": "Si2", "centre's_charge": 1.91, "centre's_neighbours": [{"atoms": "Si2–N5", "group": "NH₂(Si), which leaves", "length_ang": 1.98, "bond_order": 0.42, "charge": -0.93, "hydrogen_bonds_accepted": 0}, {"atoms": "Si2–F1", "group": "F", "length_ang": 1.691, "bond_order": 0.5, "charge": -0.65, "hydrogen_bonds_accepted": 0, "angle_from_the_leaving_atom": 87}, {"atoms": "Si2–F3", "group": "F", "length_ang": 1.697, "bond_order": 0.51, "charge": -0.65, "hydrogen_bonds_accepted": 0, "angle_from_the_leaving_atom": 88}, {"atoms": "Si2–F4", "group": "F", "length_ang": 1.697, "bond_order": 0.52, "charge": -0.65, "hydrogen_bonds_accepted": 0, "angle_from_the_leaving_atom": 87}, {"atoms": "Si2–O7", "group": "O(N)", "length_ang": 1.812, "bond_order": 0.48, "charge": -0.59, "hydrogen_bonds_accepted": 1, "angle_from_the_leaving_atom": 86}, {"atoms": "Si2–O11", "group": "OH", "length_ang": 1.748, "bond_order": 0.58, "charge": -0.86, "hydrogen_bonds_accepted": 1, "angle_from_the_leaving_atom": 179}], "other_changing_bonds": [{"atoms": "O7–H16", "length_ang": 1.512, "bond_order": 0.19}, {"atoms": "O9–H20", "length_ang": 1.035, "bond_order": 0.64}, {"atoms": "O9–H22", "length_ang": 1.201, "bond_order": 0.43}, {"atoms": "O10–H16", "length_ang": 1.036, "bond_order": 0.65}, {"atoms": "O10–H22", "length_ang": 1.222, "bond_order": 0.41}, {"atoms": "O11–H20", "length_ang": 1.513, "bond_order": 0.2}]}, {"from": "an adduct", "to": "an adduct", "point": "saddle 9", "what": "Between the two ends of its descents, Si2–O7 breaks.", "unstable_mode_per_cm": "73i", "that_mode_mostly_changes": ["Si2–O7"], "free_energy_at_25_C_kJ_per_mol": {"ωB97M-V": 4.5, "PBE0-D3(BJ)": 14.5, "r²SCAN-D4": 3.7, "LC-ωPBE-D3(BJ)": 6.6, "CCSD(T)": 14.2, "ωB97M-V in C-PCM": 15.5}, "energy_without_thermal_terms_by_ωB97M-V_kJ_per_mol": -68.3, "centre": "Si2", "centre's_charge": 1.99, "centre's_neighbours": [{"atoms": "Si2–N5", "group": "NH₂(Si), which leaves", "length_ang": 1.951, "bond_order": 0.44, "charge": -0.93, "hydrogen_bonds_accepted": 0}, {"atoms": "Si2–F1", "group": "F", "length_ang": 1.644, "bond_order": 0.58, "charge": -0.6, "hydrogen_bonds_accepted": 0, "angle_from_the_leaving_atom": 86}, {"atoms": "Si2–F3", "group": "F", "length_ang": 1.632, "bond_order": 0.58, "charge": -0.61, "hydrogen_bonds_accepted": 0, "angle_from_the_leaving_atom": 92}, {"atoms": "Si2–F4", "group": "F", "length_ang": 1.669, "bond_order": 0.56, "charge": -0.62, "hydrogen_bonds_accepted": 0, "angle_from_the_leaving_atom": 172}, {"atoms": "Si2–O7", "group": "OH(N)", "length_ang": 2.781, "bond_order": 0.08, "charge": -0.52, "hydrogen_bonds_accepted": 0, "angle_from_the_leaving_atom": 84}, {"atoms": "Si2–O9", "group": "OH", "length_ang": 1.665, "bond_order": 0.7, "charge": -0.9, "hydrogen_bonds_accepted": 0, "angle_from_the_leaving_atom": 86}]}, {"from": "an adduct", "to": "an adduct", "point": "saddle 10", "what": "Between the two ends of its descents, Si2–O9 forms.", "unstable_mode_per_cm": "73i", "that_mode_mostly_changes": ["Si2–O9"], "free_energy_at_25_C_kJ_per_mol": {"ωB97M-V": 8.0, "PBE0-D3(BJ)": 18.6, "r²SCAN-D4": 9.1, "LC-ωPBE-D3(BJ)": 10.9, "CCSD(T)": 19.2, "ωB97M-V in C-PCM": 11.4}, "energy_without_thermal_terms_by_ωB97M-V_kJ_per_mol": -60.7, "centre": "Si2", "centre's_charge": 1.96, "centre's_neighbours": [{"atoms": "Si2–N5", "group": "NH₂(Si), which leaves", "length_ang": 1.957, "bond_order": 0.44, "charge": -0.94, "hydrogen_bonds_accepted": 0}, {"atoms": "Si2–F1", "group": "F", "length_ang": 1.665, "bond_order": 0.56, "charge": -0.62, "hydrogen_bonds_accepted": 0, "angle_from_the_leaving_atom": 85}, {"atoms": "Si2–F3", "group": "F", "length_ang": 1.645, "bond_order": 0.56, "charge": -0.62, "hydrogen_bonds_accepted": 0, "angle_from_the_leaving_atom": 92}, {"atoms": "Si2–F4", "group": "F", "length_ang": 1.67, "bond_order": 0.56, "charge": -0.62, "hydrogen_bonds_accepted": 0, "angle_from_the_leaving_atom": 170}, {"atoms": "Si2–O9", "group": "OH₂", "length_ang": 2.498, "bond_order": 0.14, "charge": -0.72, "hydrogen_bonds_accepted": 1, "angle_from_the_leaving_atom": 88}, {"atoms": "Si2–O11", "group": "OH", "length_ang": 1.66, "bond_order": 0.71, "charge": -0.94, "hydrogen_bonds_accepted": 0, "angle_from_the_leaving_atom": 86}], "other_imaginary_modes_counted_as_real_per_cm": ["18i"]}, {"from": "an adduct", "to": "an adduct", "point": "saddle 11", "what": "Between the two ends of its descents, H23 moves from O11 to N8.", "unstable_mode_per_cm": "497i", "that_mode_mostly_changes": ["N8–H23", "O11–H23"], "free_energy_at_25_C_kJ_per_mol": {"ωB97M-V": -21.2, "PBE0-D3(BJ)": -17.5, "r²SCAN-D4": -29.9, "LC-ωPBE-D3(BJ)": -27.9, "CCSD(T)": -6.3, "ωB97M-V in C-PCM": -19.5}, "energy_without_thermal_terms_by_ωB97M-V_kJ_per_mol": -89.8, "centre": "Si2", "centre's_charge": 1.93, "centre's_neighbours": [{"atoms": "Si2–N5", "group": "NH₂(Si), which leaves", "length_ang": 1.986, "bond_order": 0.41, "charge": -0.94, "hydrogen_bonds_accepted": 0}, {"atoms": "Si2–F1", "group": "F", "length_ang": 1.687, "bond_order": 0.53, "charge": -0.64, "hydrogen_bonds_accepted": 0, "angle_from_the_leaving_atom": 175}, {"atoms": "Si2–F3", "group": "F", "length_ang": 1.727, "bond_order": 0.47, "charge": -0.61, "hydrogen_bonds_accepted": 1, "angle_from_the_leaving_atom": 85}, {"atoms": "Si2–F4", "group": "F", "length_ang": 1.691, "bond_order": 0.52, "charge": -0.64, "hydrogen_bonds_accepted": 0, "angle_from_the_leaving_atom": 87}, {"atoms": "Si2–O9", "group": "OH", "length_ang": 1.731, "bond_order": 0.59, "charge": -0.92, "hydrogen_bonds_accepted": 1, "angle_from_the_leaving_atom": 90}, {"atoms": "Si2–O11", "group": "OH₂", "length_ang": 1.81, "bond_order": 0.47, "charge": -0.76, "hydrogen_bonds_accepted": 0, "angle_from_the_leaving_atom": 88}], "other_changing_bonds": [{"atoms": "N8–H23", "length_ang": 1.348, "bond_order": 0.38}, {"atoms": "O11–H23", "length_ang": 1.159, "bond_order": 0.47}]}], "net_reaction": {"about": "That bond's reaction with the neutral reagent, between separate molecules in the continuum with no explicit water, each at 1 mol/L but for water, which is pure. Against eight measured equilibria, ωB97M-V's net reactions are 28 kJ/mol (109%) too favourable for the four in which HF replaces a borate's OH, and 6 (47%) off on average for the rest.", "smiles": "F[Si](F)(F)N[SiH3] + NO >> NO[Si](F)(F)F + N[SiH3]", "free_energy_at_25_C_kJ_per_mol": {"ωB97M-V": -12.3, "PBE0-D3(BJ)": -8.4, "r²SCAN-D4": -16.9, "LC-ωPBE-D3(BJ)": -5.6, "CCSD(T)": -13.8, "ωB97M-V in C-PCM": -15.4}, "energy_without_thermal_terms_by_ωB97M-V_kJ_per_mol": -9.1}, "other_saddles_or_held_points": {"about": "These are the structures' own B3LYP-D4 energies, with no thermal terms, above the reactants' complex. None is on the paths above.", "list": [{"between": ["an adduct", "an adduct"], "is_a_saddle": true, "energy_kJ_per_mol": -25.2, "changing_bonds_ang": ["N–H 1.35", "O–H 1.16"]}, {"between": ["an adduct", "an adduct"], "is_a_saddle": true, "energy_kJ_per_mol": -19.2, "changing_bonds_ang": ["Si–O 2.83"]}, {"between": ["an adduct", "an adduct"], "is_a_saddle": true, "energy_kJ_per_mol": -14.6, "changing_bonds_ang": ["N–H 1.24", "O–H 1.32", "O–H 1.12", "O–H 1.28"]}, {"between": ["the reactants' complex", "an adduct"], "is_a_saddle": true, "energy_kJ_per_mol": 8.3, "changing_bonds_ang": ["Si–O 3.17"]}, {"between": ["the reactants' complex", "intermediate 2"], "is_a_saddle": true, "energy_kJ_per_mol": 10.8, "changing_bonds_ang": ["Si–O 3.06"]}]}, "starts_in_the_search": 10176, "doubts": ["Some of these results are doubtful; see the notes after them."], "series": ["Si–NHSiH₃, with NH₂ or F on the centre, in which what changes is the number of F groups on the centre", "Si–NHSiH₃, with OH or F on the centre, in which what changes is the number of F groups on the centre", "SiF–NHSiH₃, with F or NHSiH₃ on the centre, in which what changes is the number of NHSiH₃ groups on the centre", "SiF₃ bound to N, in which what changes is the group that leaves", "SiF₃ bound to SiH₃ through a bridge, in which what changes is the bridge", "SiF₃–NHSiH₃ with each etchant"], "structures_ang": {"the separate cluster": ["F -2.493 -0.786 0.443", "Si -0.960 -1.150 0.191", "F -0.866 -1.523 -1.352", "F -0.737 -2.488 1.025", "N 0.131 0.044 0.590", "Si 0.981 1.204 -0.412", "H 0.312 0.137 1.595", "H 0.671 2.580 0.040", "H 0.517 0.998 -1.800", "H 2.444 0.985 -0.320"], "the reactants' complex": ["F 1.831 -1.066 -2.703", "Si 2.158 -1.031 -1.145", "F 3.365 -2.045 -0.905", "F 2.816 0.404 -0.895", "N 0.847 -1.414 -0.200", "Si 0.744 -2.199 1.355", "O 0.058 1.531 -1.926", "N 0.409 2.323 -0.793", "O -0.551 1.699 1.727", "O -2.798 0.248 1.316", "O -1.711 -0.352 -1.082", "H -0.066 -1.079 -0.562", "H -0.237 -3.308 1.292", "H 0.310 -1.242 2.402", "H 2.090 -2.719 1.686", "H -0.643 0.911 -1.609", "H 0.164 3.289 -1.033", "H 1.432 2.295 -0.749", "H -0.201 1.884 0.805", "H 0.108 1.119 2.138", "H -3.556 0.851 1.314", "H -2.012 0.814 1.538", "H -2.231 -0.159 -0.259", "H -2.326 -0.756 -1.712"], "held point 1": ["F -1.939 -2.797 -1.960", "Si -1.026 -1.499 -1.817", "F 0.248 -1.817 -2.723", "F -1.785 -0.319 -2.567", "N -0.723 -1.172 -0.212", "Si -0.669 -2.231 1.180", "O 1.008 1.184 -1.901", "N 2.038 0.748 -1.016", "O -0.920 1.641 2.078", "O 1.595 0.721 1.719", "O -0.973 2.401 -0.535", "H -0.453 -0.204 -0.012", "H -1.139 -3.561 0.734", "H 0.712 -2.334 1.708", "H -1.548 -1.697 2.246", "H -0.891 3.366 -0.535", "H 2.872 1.297 -1.252", "H 2.251 -0.214 -1.300", "H -1.537 0.929 2.305", "H -0.024 1.217 2.032", "H 1.844 -0.167 2.014", "H 1.739 0.722 0.726", "H 0.334 1.642 -1.334", "H -1.016 2.145 0.422"], "intermediate 1": ["F -1.264 2.380 2.633", "Si -0.425 1.373 1.608", "F -0.036 2.579 0.586", "F 0.782 1.120 2.664", "N -1.724 0.307 1.373", "Si -3.336 0.464 2.015", "O 0.604 0.215 0.416", "N 1.979 0.491 0.155", "O 1.017 -2.132 -3.037", "O -0.494 -0.322 -1.775", "O 3.199 -1.196 -1.735", "H -1.570 -0.540 0.826", "H -3.986 1.726 1.584", "H -4.110 -0.684 1.481", "H -3.364 0.412 3.497", "H 0.158 -0.034 -0.501", "H 2.046 1.494 -0.054", "H 2.449 0.343 1.053", "H 1.121 -1.960 -3.985", "H 1.877 -1.854 -2.623", "H -1.377 -0.691 -1.616", "H 0.009 -1.016 -2.289", "H 3.677 -1.866 -1.223", "H 2.767 -0.610 -1.055"], "saddle 1": ["F -2.865 -0.680 0.267", "Si -2.291 0.309 -0.903", "F -3.712 0.168 -1.789", "F -2.580 1.903 -0.665", "N -1.295 -0.300 -2.153", "Si 0.339 -0.876 -2.064", "O -0.796 0.485 0.187", "N -0.019 1.672 0.256", "O 2.513 1.268 1.323", "O -0.289 -0.967 2.052", "O 2.231 -1.343 1.860", "H -1.780 -0.514 -3.025", "H 0.649 -1.468 -3.390", "H 1.321 0.206 -1.803", "H 0.532 -1.924 -1.030", "H -0.548 -0.283 1.171", "H -0.635 2.404 0.624", "H 0.201 1.942 -0.709", "H 1.582 1.450 1.005", "H 2.612 1.786 2.136", "H -0.795 -1.793 1.960", "H 0.711 -1.205 1.980", "H 2.454 -0.393 1.650", "H 2.461 -1.846 1.063"], "intermediate 2": ["F 1.289 3.158 -0.335", "Si 0.651 1.654 -0.229", "F 0.655 1.770 1.473", "F 0.803 1.476 -1.919", "N -1.039 1.392 -0.257", "Si -2.142 1.351 1.078", "O 1.835 0.392 -0.161", "N 2.183 -0.215 1.047", "O 0.178 -1.947 1.516", "O -1.149 -2.147 -0.831", "O 0.184 -1.003 -2.947", "H -1.454 1.236 -1.174", "H -3.494 1.113 0.512", "H -2.172 2.627 1.838", "H -1.847 0.263 2.045", "H 0.463 -0.115 -2.644", "H 2.282 0.480 1.802", "H 1.432 -0.933 1.312", "H -0.454 -1.537 2.128", "H 3.085 -0.687 0.902", "H -0.315 -2.027 0.655", "H -1.324 -3.067 -1.078", "H -0.658 -1.760 -1.598", "H 1.011 -1.473 -3.135"], "saddle 2": ["F -2.954 -0.307 0.773", "Si -1.356 -0.530 0.383", "F -0.900 -1.040 1.932", "F -1.476 0.096 -1.175", "N -1.289 -2.161 -0.242", "Si -1.499 -2.670 -1.869", "O -0.833 1.130 0.790", "N -0.246 1.418 2.017", "O 1.055 -0.600 0.027", "O 2.041 2.733 1.233", "O 1.952 1.654 -1.323", "H -1.126 -2.897 0.441", "H -1.471 -4.158 -1.885", "H -0.426 -2.195 -2.788", "H -2.791 -2.235 -2.468", "H -0.872 2.019 2.571", "H -0.075 0.549 2.549", "H 0.665 1.926 1.837", "H 1.204 -1.397 -0.503", "H 1.379 0.148 -0.523", "H 2.855 2.435 1.667", "H 2.103 2.396 0.309", "H 2.762 1.603 -1.855", "H 1.297 2.083 -1.897"], "intermediate 3": ["F -0.748 -2.700 -0.026", "Si -0.395 -1.093 0.385", "F -0.518 -1.467 2.031", "F -0.057 -0.735 -1.246", "N -2.040 -0.403 0.278", "Si -3.158 -0.263 1.575", "O 0.378 0.487 0.889", "N -0.088 1.581 0.172", "O 1.449 -1.710 0.521", "O 1.777 1.792 -1.960", "O 3.216 -0.208 -0.690", "H -2.473 -0.485 -0.642", "H -4.405 0.365 1.058", "H -2.620 0.606 2.655", "H -3.560 -1.548 2.217", "H 0.486 1.735 -0.688", "H -1.087 1.398 -0.072", "H 2.232 2.642 -2.076", "H 1.553 -2.625 0.213", "H 2.130 -1.148 0.026", "H 1.463 1.550 -2.846", "H -0.035 2.416 0.768", "H 2.754 0.501 -1.198", "H 3.746 -0.689 -1.344"], "saddle 3": ["F 0.369 1.044 -1.871", "Si -0.566 0.751 -0.509", "F -1.992 0.987 -1.379", "F -0.478 2.358 -0.006", "N -1.469 0.279 1.049", "Si -2.322 1.481 2.004", "O 1.006 0.296 0.284", "N 0.886 -0.287 1.553", "O -0.692 -1.096 -1.038", "O 1.357 -2.227 -2.138", "O 3.201 -0.589 -1.017", "H -2.038 -0.561 0.919", "H -3.175 2.380 1.192", "H -1.342 2.286 2.768", "H -3.191 0.750 2.960", "H 1.222 -1.257 1.523", "H -0.343 -0.152 1.656", "H 1.450 0.245 2.226", "H 0.119 -1.524 -1.490", "H -1.463 -1.288 -1.597", "H 2.126 -1.671 -1.845", "H 1.329 -2.142 -3.104", "H 3.560 0.098 -1.599", "H 2.445 -0.160 -0.541"], "intermediate 4": ["F -1.764 0.195 -0.734", "Si -0.441 0.656 0.234", "F 0.105 1.705 -0.960", "F -1.310 1.845 1.027", "N 1.124 1.180 1.294", "Si 1.240 0.484 2.959", "O -0.870 -0.492 1.503", "N -0.759 -1.875 1.179", "O -1.821 0.151 -3.459", "O 0.606 -0.666 -0.508", "O 0.655 -0.929 -3.089", "H 1.968 0.939 0.761", "H 1.442 -0.972 2.863", "H 2.451 1.098 3.558", "H 0.058 0.886 3.739", "H 1.138 2.206 1.343", "H -0.388 -2.331 2.018", "H -1.711 -2.229 1.046", "H -1.850 1.045 -3.834", "H -1.900 0.277 -2.490", "H 0.637 -0.763 -1.520", "H 0.236 -1.516 -0.074", "H -0.199 -0.509 -3.369", "H 1.353 -0.386 -3.487"], "saddle 4": ["F -1.370 0.261 2.039", "Si -0.569 0.084 0.578", "F -1.007 -1.555 0.443", "F -1.909 0.554 -0.325", "N 0.985 -0.540 1.611", "Si 2.008 0.715 2.411", "O 0.025 1.769 0.760", "N 0.586 2.303 -0.423", "O 0.464 -0.027 -0.899", "O -0.610 -1.067 -3.100", "O -2.264 -2.728 -1.682", "H 1.568 -1.112 0.988", "H 1.173 1.512 3.325", "H 2.690 1.508 1.372", "H 3.023 -0.031 3.193", "H -0.066 2.991 -0.816", "H 1.454 2.789 -0.171", "H -1.289 -1.675 -2.715", "H 0.637 -1.202 2.315", "H 0.684 1.104 -1.024", "H 0.044 -0.394 -1.732", "H -1.115 -0.406 -3.599", "H -3.209 -2.512 -1.702", "H -1.932 -2.340 -0.846"], "intermediate 5": ["F -0.460 -2.763 0.997", "Si -0.290 -1.205 0.366", "F 0.356 -1.783 -1.084", "F -1.167 -0.536 1.682", "N -2.065 -1.457 -0.488", "Si -2.713 -0.112 -1.498", "O -0.239 0.439 -0.412", "N -0.189 1.552 0.420", "O 1.240 -0.926 1.115", "O 3.342 -0.035 -0.266", "O 2.392 2.474 0.137", "H -2.732 -1.676 0.261", "H -4.053 -0.552 -1.958", "H -2.868 1.094 -0.663", "H -1.837 0.079 -2.667", "H -0.852 2.260 0.073", "H -0.471 1.296 1.381", "H 0.788 1.960 0.412", "H 2.791 2.857 0.934", "H 1.434 -1.530 1.844", "H 2.598 -0.449 0.254", "H 4.153 -0.277 0.206", "H -2.014 -2.315 -1.048", "H 2.855 1.606 0.002"], "saddle 5": ["F 0.966 2.043 1.183", "Si 0.507 2.128 -0.386", "F 1.937 2.926 -0.753", "F -0.432 3.450 -0.573", "N 2.321 -0.591 0.377", "Si 1.667 -1.828 -0.625", "O -0.861 1.097 0.180", "N -1.745 0.569 -0.758", "O 0.564 1.217 -1.775", "O -0.850 -0.599 2.401", "O -2.688 -1.630 0.626", "H 1.899 -0.405 1.285", "H 0.191 -1.719 -0.612", "H 2.186 -1.653 -2.005", "H 2.005 -3.225 -0.215", "H -2.465 1.261 -1.012", "H -1.225 0.298 -1.610", "H -2.207 -0.279 -0.323", "H 3.332 -0.471 0.430", "H 1.284 1.425 -2.387", "H -0.684 0.051 1.684", "H -0.017 -1.085 2.503", "H -2.096 -1.428 1.391", "H -3.590 -1.552 0.972"], "the products' complex": ["F 2.764 0.341 -0.715", "Si 2.074 0.904 0.716", "F 1.324 1.319 2.169", "F 3.485 0.649 1.503", "N -0.455 0.607 -2.113", "Si -1.823 1.278 -1.249", "O 0.937 -0.398 0.690", "N 0.792 -1.238 -0.420", "O -1.148 -2.953 0.594", "O -1.364 -0.772 2.282", "O 1.784 2.376 0.017", "H -0.691 0.139 -2.992", "H -2.603 2.270 -2.036", "H -1.308 1.933 -0.027", "H -2.716 0.150 -0.891", "H -1.374 -2.284 1.284", "H 0.143 -2.010 -0.119", "H 1.701 -1.617 -0.719", "H -0.839 -3.730 1.085", "H -0.569 -0.435 1.821", "H 1.318 3.007 0.585", "H 0.294 1.275 -2.314", "H 0.341 -0.664 -1.203", "H -2.069 -0.147 2.055"], "saddle 6": ["F -0.355 1.490 1.770", "Si -0.126 -0.160 1.530", "F -0.064 -0.391 3.148", "F 0.099 -1.821 1.290", "N 1.395 0.151 0.626", "Si 2.746 -1.017 0.703", "O -1.587 -0.338 0.700", "N -2.405 0.782 0.330", "O 0.701 0.302 -1.799", "O -1.097 2.196 -1.623", "O -1.135 -1.652 -1.756", "H 1.727 1.107 0.797", "H 3.956 -0.267 0.296", "H 2.486 -2.110 -0.255", "H 2.918 -1.541 2.074", "H -2.647 1.274 1.196", "H -1.384 -1.381 -0.845", "H -3.270 0.339 0.008", "H 1.049 0.225 -0.635", "H 0.070 1.094 -1.815", "H -0.751 3.017 -1.241", "H -1.618 1.753 -0.883", "H 0.107 -0.488 -1.942", "H -0.816 -2.563 -1.672"], "intermediate 6": ["F -2.356 -0.500 1.889", "Si -1.401 -0.047 0.646", "F -1.811 -0.719 -0.779", "F -2.327 1.302 0.352", "N -0.296 -1.586 1.003", "Si 0.783 -1.514 2.454", "O 0.010 0.803 0.899", "N 0.144 2.204 0.641", "O 1.397 -1.808 -1.264", "O -0.164 2.456 -2.079", "O 0.562 0.032 -3.103", "H 0.311 -1.726 0.159", "H 0.133 -0.696 3.495", "H 2.075 -0.951 2.023", "H 0.952 -2.907 2.925", "H -0.480 2.690 1.294", "H 1.096 2.407 0.957", "H -0.084 2.437 -1.080", "H -0.898 -2.418 1.045", "H 1.105 -1.123 -1.918", "H 2.298 -1.551 -1.018", "H -1.102 2.626 -2.253", "H 0.270 0.901 -2.724", "H -0.216 -0.313 -3.565"], "saddle 7": ["F -1.928 -0.416 2.614", "Si -1.641 -0.597 1.023", "F -2.386 -2.012 0.651", "F -2.951 0.248 0.455", "N -0.040 -1.630 1.262", "Si 1.453 -0.771 1.840", "O -0.541 0.592 0.544", "N -0.872 1.908 0.125", "O -0.725 -1.356 -1.552", "O 1.496 2.391 -1.143", "O 1.477 0.007 -2.481", "H 0.130 -2.013 0.318", "H 1.071 0.220 2.861", "H 2.145 -0.192 0.678", "H 2.291 -1.826 2.456", "H -1.686 1.841 -0.493", "H -1.185 2.419 0.957", "H 0.606 2.343 -0.681", "H -0.249 -2.446 1.850", "H 0.048 -0.880 -1.941", "H -0.908 -2.093 -2.152", "H 1.445 3.169 -1.719", "H 1.505 0.897 -2.042", "H 1.445 0.196 -3.430"], "saddle 8": ["F -0.177 -0.938 1.436", "Si -0.685 0.557 0.828", "F -1.040 2.101 0.220", "F -1.445 0.938 2.297", "N 0.963 1.331 1.607", "Si 2.448 1.273 0.586", "O 0.326 0.181 -0.628", "N -0.006 0.720 -1.908", "O -1.924 -2.391 -1.073", "O 0.480 -2.268 -1.246", "O -2.119 -0.162 0.133", "H 1.135 0.861 2.504", "H 2.848 -0.126 0.359", "H 2.248 2.070 -0.637", "H 3.504 1.933 1.399", "H 0.544 -1.283 -0.933", "H 0.075 1.736 -1.815", "H -1.009 0.543 -2.038", "H -2.230 -3.102 -0.486", "H -2.089 -1.497 -0.579", "H 0.921 -2.809 -0.570", "H -0.728 -2.438 -1.167", "H -2.794 0.467 -0.152", "H 0.754 2.303 1.863"], "saddle 9": ["F 1.205 1.812 1.299", "Si 1.405 1.524 -0.307", "F 3.026 1.477 -0.491", "F 1.223 3.151 -0.629", "N 1.351 -0.367 0.170", "Si 1.520 -1.600 -1.153", "O -1.305 1.432 0.307", "N -1.997 0.536 -0.567", "O 0.682 1.062 -1.734", "O -1.294 -0.040 2.632", "O -1.697 -1.921 0.677", "H 0.477 -0.547 0.682", "H 0.237 -1.721 -1.861", "H 2.629 -1.174 -2.025", "H 1.860 -2.872 -0.476", "H -2.890 0.983 -0.792", "H -1.436 0.544 -1.426", "H -1.924 -1.108 0.139", "H 2.080 -0.520 0.879", "H 0.470 1.785 -2.343", "H -1.299 0.979 1.187", "H -0.403 -0.099 3.011", "H -1.409 -0.871 2.111", "H -2.511 -2.446 0.712"], "saddle 10": ["F 0.563 1.403 2.198", "Si 1.197 0.574 0.901", "F 2.599 0.060 1.592", "F 1.787 2.008 0.282", "N 0.209 -0.959 1.613", "Si 0.576 -2.575 0.890", "O -0.372 2.133 -2.574", "N 0.800 1.350 -2.806", "O -0.965 1.457 0.013", "O -2.567 -0.690 0.506", "O 1.146 -0.205 -0.564", "H -0.800 -0.787 1.467", "H -0.214 -2.731 -0.343", "H 0.138 -3.575 1.893", "H 2.027 -2.700 0.669", "H -0.637 1.913 -1.648", "H 0.618 0.821 -3.665", "H -2.737 -1.298 -0.231", "H -1.268 2.196 0.563", "H 0.327 -0.979 2.633", "H -3.430 -0.550 0.927", "H 1.546 2.015 -3.034", "H 1.116 0.361 -1.388", "H -1.658 0.759 0.107"], "saddle 11": ["F 1.279 1.952 -0.908", "Si 0.832 1.013 0.420", "F 2.013 -0.171 -0.012", "F 1.948 1.788 1.426", "N 0.447 -0.193 1.951", "Si -0.708 -1.557 1.717", "O 1.882 -1.672 -2.212", "N 0.494 -1.457 -2.387", "O -0.484 2.029 0.902", "O -2.543 1.665 -0.769", "O -0.339 0.046 -0.565", "H 1.349 -0.561 2.278", "H -0.760 -2.281 3.011", "H -0.180 -2.455 0.674", "H -2.039 -1.006 1.408", "H -1.915 2.053 -0.109", "H 0.035 -2.375 -2.365", "H -2.528 2.271 -1.525", "H 2.103 -1.152 -1.406", "H 0.119 0.405 2.717", "H -1.176 0.509 -0.813", "H 0.360 -1.067 -3.327", "H 0.014 -0.638 -1.431", "H -0.202 2.853 1.322"]}, "notes_on_the_results": {"doubts": ["Another path's highest level is nearly as low, and its barrier differs by over 10 kJ/mol. Which of the two is taken is uncertain."]}, "run_times": ["search by a learned potential (OrbMol-v2) plus a model of solvation (24 atoms): 631 s on 32 vCPUs (AMD EPYC).", "convergence of saddles, with the descents to their ends, by B3LYP-D4 in C-PCM water, in PySCF, 17 runs (24 atoms): 263 to 800 s each on 8 vCPUs (AMD EPYC, Intel Xeon).", "relaxation of the lowest candidates by B3LYP-D4 in C-PCM water, in PySCF, 9 runs (24 atoms): 76 to 386 s each on 8 vCPUs (AMD EPYC, Intel Xeon).", "vibrations by B3LYP-D4 in C-PCM water, in PySCF, 20 runs (24 atoms): 501 to 928 s each on 16 vCPUs (AMD EPYC, Intel Xeon).", "def2-TZVPD single points in PySCF, in four functionals in SMD water, and in ωB97M-V also in C-PCM and a vacuum, 31 runs (5 to 24 atoms): 28 to 1,016 s each on 4 vCPUs (AMD EPYC, Intel Xeon).", "search by a learned potential (OrbMol-v2) plus a model of solvation, 4 runs (5 to 10 atoms): 22 to 213 s each on 4 vCPUs (AMD EPYC).", "relaxation of the lowest candidates by B3LYP-D4 in C-PCM water, in PySCF, 7 runs (5 to 14 atoms): 19 to 163 s each on 4 vCPUs (AMD EPYC).", "vibrations by B3LYP-D4 in C-PCM water, in PySCF, 7 runs (5 to 14 atoms): 11 to 194 s each on 4 vCPUs (AMD EPYC, Intel Xeon).", "search by a learned potential (OrbMol-v2) plus a model of solvation, 3 runs (5 to 14 atoms): 11 to 363 s each on 16 vCPUs (AMD EPYC, Intel Xeon)."]}